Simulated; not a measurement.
{"formula": "InAlSb2", "space_group": "R3m", "property": "point defect", "of": {"defect": "In on Al's site"}, "method": {"name": "HSE06 supercell at one k-point, with the atoms held where r²SCAN+rVV10 left them after a search in PBEsol, and corrected for its size", "program": "VASP 6.6.1, with our DFT code for the band gap and the permittivities, and pydefect 0.10.1 for the correction", "known_error": "This sort of defect wasn't checked systematically, but donors' levels deeper than 0.1 eV were 0.3 eV from measured ones on average, and anion vacancies' 0.5 eV."}, "notes": ["Charges from +2 to −2 were calculated, in a supercell of 48 atoms whose images lie 11.9 Å apart. There, at one mean-value k-point, away from Γ, VASP relaxed 17 defect structures with PBEsol, and then, with r²SCAN+rVV10, the best at each charge that the defect held. A relaxation stops, often at its first step in the second functional, once it is predicted to gain under 4 meV more in the first or 8 meV in the second, and that gain is counted. One that runs out of steps may have up to 50 meV left. The size correction (after Kumagai and Oba) uses a static permittivity of 13.6 to 13.7 by axis.", "An electron that might trap itself beside it wasn't sought. Only the nearest neighbours are listed, so longer bonds may be left out.", "The remaining notes are on the crystal's structure and ground state.", "Without spin–orbit coupling, a narrow gap in r²SCAN+rVV10 of a compound of Sb, Te, Hg or Tl can be too wide as well as too narrow.", "With spin–orbit coupling a gap in r²SCAN+rVV10 is usually too narrow, so it needn't be nearer the real one than the gap without."], "structure": {"cell": {"a": 4.48, "c": 21.959}, "sites": [["In", "3a", 0, 0, 0], ["Al", "3a", 0, 0, 0.4989], ["Sb", "3a", 0, 0, 0.1285], ["Sb", "3a", 0, 0, 0.6199]], "relaxed_in": "r²SCAN+rVV10", "starting_structure": "a calculated one from the Alexandria database"}, "values": {"host_band_gap_eV": 1.16, "stable_charges": [0], "transition_levels": []}, "ground_state": {"method": "r²SCAN+rVV10", "program": "our DFT code", "energy_above_hull_meV_per_atom": 15, "magnetic_order": "none"}, "notes_on_the_results": {"notes": ["VASP then ran HSE06 on one of the defect's structures and on the perfect cell, with the atoms held. Those are the states that were stable in r²SCAN or might become so, and the hybrid hasn't tested any other charge. The valence-band top is the perfect cell's highest level, moved by r²SCAN's step from its k-point to the true top, and the gap of 1.2 eV is HSE06's by our DFT code. These values leave out spin–orbit coupling, which narrows the ground state's gap by 0.22 eV.", "The defect is neutral at every Fermi level, with no level found in the gap. No positive state was found to be stable in the gap. No negative state was found to be stable in the gap.", "Counting from the valence-band top, the study from r²SCAN+rVV10's energies, in the same gap, has no level in the gap.", "At a charge of 0, it has 4 Sb at 2.80 to 2.84 Å, where Al had 4 Sb at 2.66 to 2.71 Å.", "The remaining notes are on the crystal's structure and ground state.", "The crystal lies 15 meV per atom above another structure of this formula, one from Alexandria in space group I-42d."]}, "run_times": {"this_property": ["Our DFT code, r²SCAN single point, 2 runs (4 atoms): 4 s (108 k-points) and 7 s (338 k-points) on 4 vCPUs (AMD EPYC).", "Our DFT code, r²SCAN single point with band energies, 3 runs (4 atoms, 196 k-points): from 6 s (bands at 3 k-points) to 10 s (bands at 98 k-points) on 4 vCPUs (AMD EPYC), summing to 25 s.", "Our DFT code, HSE06 single point (4 atoms, 108 k-points): 15 s on 16 vCPUs (AMD EPYC).", "Our DFT code, r²SCAN DFPT Γ-point phonons, permittivity and Born charges with their ground state (4 atoms, 196 k-points, 9×9×9 k-mesh for the density and further k-points of its own for the field's response): 57 s on 16 vCPUs (AMD EPYC).", "pydefect, finite-size charge corrections, 14 runs: 2 to 3 s each on 4 vCPUs (Intel Xeon), summing to 34 s.", "Its runs, timed or not, include those on the perfect crystal, and the semilocal search for the defect's structures."]}}